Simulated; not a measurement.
{"formula": "CsPbCuF6", "space_group": "C2/m", "property": "magnetic ground state among collinear orders", "method": {"name": "r²SCAN+U (U = 3 eV on Cu)", "program": "dft", "known_error": "It can choose the wrong order, or give one to a crystal that really has none, and on three antiferromagnets of divalent Cu in our tests, r²SCAN with a U made the strongest coupling 1.3 to 1.9 times the measured one. Its competing phases and elements may have used any of our builds. Put on one zero, their energies agreed within 0.13 meV per atom in nine of ten, but about one magnetic run in fifty ended in another state."}, "notes": ["The moments are spins alone, and a site's is that within a sphere whose radius is about 0.4 of its atom's shortest bond.", "A label such as F3 counts that element's sites, in the structure's order.", "The values with spin–orbit coupling rest on a further run, with no atom moved and the spins started along c. All the others leave it out.", "In our tests on five chlorides and bromides, the gap in r²SCAN with a U was up to 1.5 eV too narrow. We have tested no fluoride, whose gap may be several eV too narrow.", "Where Cu is beyond divalent, the gap and the moments can be false: r²SCAN with a U gave both to LaCuO₃, whose films are paramagnetic metals (Wang et al., arXiv:2504.07369, 2025).", "With a U, an order of the d orbitals can distort a crystal far more than it really does."], "caution": "Some of these results are doubtful; see the notes after them.", "values": {"magnetic_order": "antiferromagnetic", "kind_of_order_is_decided_in_this_method": true, "net_moment_μB_per_formula_unit": 0.0, "site_moments_μB": {"Cu": [0.78, -0.78], "F3": [0.05, -0.05]}, "with_spin_orbit": {"sizes_of_spin_moments_μB": {"Cu": 0.78}}, "without_it_on_the_same_k_points": {"sizes_of_spin_moments_μB": {"Cu": 0.78}}, "list_of_orders": [{"order": "the ground state's order (spins opposed in all of the Cu–Cu pairs at 3.70 Å, all at 6.30 Å, all at 7.28 Å and none at 7.31 Å)", "energy_meV_per_magnetic_atom": -23}, {"order": "spins opposed in all of the Cu–Cu pairs at 3.70 Å, all at 6.30 Å, none at 7.28 Å and none at 7.31 Å", "energy_meV_per_magnetic_atom": -23}, {"order": "spins opposed in all of the Cu–Cu pairs at 3.70 Å, none at 6.30 Å, all at 7.28 Å and all at 7.31 Å", "energy_meV_per_magnetic_atom": -22}, {"order": "spins opposed in all of the Cu–Cu pairs at 3.70 Å, none at 6.30 Å, none at 7.28 Å and all at 7.31 Å", "energy_meV_per_magnetic_atom": -22}, {"order": "parallel spins", "energy_meV_per_magnetic_atom": 0}]}, "structure": {"cell": {"a": 12.596, "b": 7.408, "c": 8.325, "beta": 122.25}, "sites": [["Cs", "4i", 0.4011, 0, 0.686], ["Pb", "2a", 0, 0, 0], ["Pb", "2c", 0, 0, 0.5], ["Cu", "4e", 0.25, 0.25, 0], ["F", "4i", 0.0924, 0, 0.3492], ["F", "4i", 0.2329, 0, 0.051], ["F", "8j", 0.1061, 0.2895, 0.0056], ["F", "8j", 0.1225, 0.2025, 0.6673]], "relaxed_in": "r²SCAN+U (U = 3 eV on Cu)", "starting_structure": "a calculated one from the Alexandria database"}, "ground_state": {"method": "r²SCAN+U", "program": "dft", "energy_above_hull_meV_per_atom": 22}, "notes_on_the_results": {"notes": ["By their coarse meshes of k-points, the list's energies can be several meV off.", "The crystal's relaxation began in space group Imma with 18 atoms in the primitive cell, and didn't keep that symmetry.", "Spins are opposed in all of the Cu–Cu pairs at 3.70 Å. The spins form alternating (110) layers, 3.0 Å apart. The pairs that F bridges at over 140° are Cu–F–Cu at 3.70 Å (146°), all opposed.", "This is the lowest state found from 25 collinear starts. The list's distances and energies, per Cu, are from rougher runs with fewer k-points, on one structure close to the final one. With the two compared states relaxed and with the full k-points, this state lies 22 meV per Cu below parallel spins. The list leaves out further states, from −11.7 up.", "Parallel spins gain 658 meV per Cu by a distortion that changes the crystal's symmetry, to which an opposed order led, and the comparison allows for that.", "The electrons with a U may settle in several states, and this is the lowest that a search found in this cell. The orbitals with a U have less symmetry than the starting structure, and the atoms were free to follow."]}}